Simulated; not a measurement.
{"formula": "Pt13Ag3", "space_group": "Amm2", "property": "relaxed structure and formation energy", "method": {"name": "r²SCAN", "program": "dft", "known_error": "On alloys and other crystals with few anions or none in our tests, it missed measured formation enthalpies by 0.05 eV per atom and volumes by 1.5% on average. Its competing phases and elements may have used any of our builds. Put on one zero, their energies agreed within 0.13 meV per atom in nine of ten, but about one magnetic run in fifty ended in another state."}, "notes": ["A learned potential took the relaxation's first steps, and DFT finished it. No distortion of lower symmetry was looked for, except any that an order of spins or orbitals brings, so the crystal may be unstable against one.", "The values with spin–orbit coupling rest on a further run, with no atom moved. All the others leave it out.", "The hull is built from a list of measured and predicted phases of these elements, in the same method. Most of those were relaxed by a learned potential and then loosely by DFT, which in a few left the potential's cell as it was.", "In our tests the cohesive energies of 22 transition metals missed by 0.4 eV per atom on average, and a compound carries its elements' errors in proportion.", "The states at the Fermi level are averaged over about 0.1 eV.", "A label such as Pt1 counts that element's sites, in the structure's order.", "The formation energy is relative to fcc Pt and fcc Ag.", "Our list of phases has no other structure of this formula, so none was compared."], "values": {"formation_energy_eV_per_atom": 0.011, "energy_above_hull_meV_per_atom": 42, "cohesive_energy_eV_per_atom": 5.14, "band_gap_eV": 0.0, "states_at_fermi_level_per_eV_per_atom": 1.26, "unenhanced_sommerfeld_coefficient_mJ_per_K2_per_mol_of_atoms": 2.98, "density_g_per_cm3": 19.07, "volume_Å3_per_atom": 15.56, "magnetic_order": "none", "formation_energy_with_spin_orbit_eV_per_atom": 0.017, "band_gap_with_spin_orbit_eV": 0.0, "states_at_fermi_level_with_spin_orbit_per_eV_per_atom": 1.16, "dimensions_of_bonding": 3, "is_polar": true, "nearest_neighbours_Å": {"Ag–Ag": 2.74, "Pt–Pt": 2.76}, "neighbours": {"Pt1, Pt2, Pt3 and Pt5": "10 Pt at 2.76 to 2.84 Å and 2 Ag at 2.79 to 2.84 Å [cuboctahedron]", "Pt4": "11 Pt at 2.76 to 2.82 Å and 1 Ag at 2.82 Å [cuboctahedron]", "Pt6": "8 Pt at 2.76 to 2.84 Å and 4 Ag (1 at 2.79, 1 at 2.82 and 2 at 2.85 Å) [cuboctahedron]", "Pt7": "9 Pt at 2.77 to 2.83 Å and 3 Ag (1 at 2.79, 1 at 2.81 and 1 at 2.85 Å) [cuboctahedron]", "Ag1": "2 Ag at 2.74 Å and 10 Pt (2 at 2.79, 4 at 2.82 and 4 at 2.85 Å) [cuboctahedron]", "Ag2": "1 Ag at 2.74 Å and 11 Pt at 2.79 to 2.85 Å [cuboctahedron]"}, "lowest_mixture_of_other_formulas": [{"formula": "Pt", "share_of_atoms": 0.625}, {"formula": "PtAg", "space_group": "R-3m", "share_of_atoms": 0.375, "formation_energy_eV_per_atom": -0.082, "structure_is_from": "the Materials Project"}], "energy_above_that_mixture_meV_per_atom": 42}, "structure": {"cell": {"a": 7.931, "b": 7.954, "c": 7.894}, "sites": [["Pt", "2a", 0, 0, 0.0001], ["Pt", "2a", 0, 0, 0.5], ["Pt", "2b", 0.5, 0, -0.001], ["Pt", "4c", 0.2503, 0, 0.7457], ["Pt", "4d", 0, 0.245, 0.7485], ["Pt", "4e", 0.5, 0.2583, 0.2475], ["Pt", "8f", 0.2487, 0.2552, 0.4989], ["Ag", "2b", 0.5, 0, 0.492], ["Ag", "4c", 0.2507, 0, 0.2522]], "relaxed_in": "r²SCAN", "before_relaxation": {"source": "a guess, made by putting other elements into a known structure and scaling its cell", "space_group": "Amm2", "cell": {"a": 7.884, "b": 8.056, "c": 8.07}, "sites": [["Pt", "2a", 0, 0, 0.0001], ["Pt", "2a", 0, 0, 0.4894], ["Pt", "2b", 0.5, 0, 0], ["Pt", "4c", 0.2556, 0, 0.7397], ["Pt", "4d", 0, 0.2498, 0.7439], ["Pt", "4e", 0.5, 0.2455, 0.2466], ["Pt", "8f", 0.2528, 0.2497, 0.494], ["Ag", "2b", 0.5, 0, 0.4898], ["Ag", "4c", 0.2511, 0, 0.247]]}}, "notes_on_the_results": {"notes": ["No lower state came from starting with parallel or opposed spins. The first, coarse run had moments, which died in the relaxation."]}, "run_times": {"relaxation_and_ground_state": ["The learned potential PET-MAD, first guess at the structure, which DFT may not use (16 atoms): 12 s on 4 vCPUs (AMD EPYC).", "r²SCAN single point, 2 runs (16 atoms): 39 s (32 k-points, spin-polarised) and 51 s (150 k-points, light settings) on 4 vCPUs (Intel Xeon).", "r²SCAN single point, 21 runs (16 atoms): from 19 s to 69 s (both of those: 150 k-points, spin-polarised, light settings) on 16 vCPUs, summing to 14 min.", "r²SCAN relaxation, 2 runs (16 atoms, 150 k-points, spin-polarised, 5 steps): 70 s to 2.0 min each on 16 vCPUs (Intel Xeon).", "r²SCAN single point with band energies (16 atoms, 192 k-points, bands at 172 k-points): 78 s on 16 vCPUs (Intel Xeon).", "r²SCAN single point with density of states (16 atoms, 72 k-points, 576-point k-mesh for the density of states): 33 s on 16 vCPUs (Intel Xeon).", "r²SCAN+SOC single point with density of states (16 atoms, 72 k-points, 576-point k-mesh for the density of states): 64 s on 16 vCPUs (AMD EPYC).", "Together these used 5.4 vCPU-hours."]}}